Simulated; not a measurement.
{"formula": "SrTiPt", "space_group": "P4/nmm", "property": "plasma frequency and Fermi velocity", "method": {"name": "r²SCAN", "program": "The DFT code and BoltzTraP2 26.3.1", "known_error": "In our tests on 28 metals, its plasma frequencies missed the measured ones by 13% in the median and were mostly too high, most of all in the magnets Fe and FeSn, at 1.7 and 2.6 times the measured."}, "notes": ["BoltzTraP2 interpolated the bands from 147 irreducible k-points. The sums over the Fermi surface are at 300 K, without spin–orbit coupling. The plasma frequency is Drude's, unscreened. All electrons are taken to have one mean free path λ, which isn't calculated. Correlations that make electrons heavier are left out."], "values": {"plasma_frequency_eV": 3.36, "rms_fermi_velocity_1e5_m_per_s": 3.63, "resistivity_times_mean_free_path_1e-16_ohm_m2": 16.8, "lowest_plasma_frequency_eV": 1.43, "highest_plasma_frequency_eV": 3.99, "resistivity_times_mean_free_path_along_best_axis_1e-16_ohm_m2": 11.9, "resistivity_times_mean_free_path_along_worst_axis_1e-16_ohm_m2": 96.1}, "structure": {"origin_choice": 2, "cell": {"a": 4.494, "c": 7.407}, "sites": [["Sr", "2c", 0.25, 0.25, 0.3505], ["Ti", "2a", 0.75, 0.25, 0], ["Pt", "2c", 0.25, 0.25, 0.833]], "relaxed_in": "r²SCAN", "starting_structure": "a calculated one from the Alexandria database"}, "ground_state": {"method": "r²SCAN", "program": "dft", "energy_above_hull_meV_per_atom": 41, "magnetic_order": "none"}, "notes_on_the_results": {"notes": ["The plasma frequency is 3.99 eV in the ab plane and 1.43 along c, with a root mean square of 3.36. On their own k-mesh, these sums have 0.82 states per eV and atom at the Fermi level.", "The resistivity times λ is 11.9 × 10⁻¹⁶ Ω m² in the ab plane and 96.1 along c, with a harmonic mean of 16.8."]}, "run_times": {"this_property": ["r²SCAN single point with band energies, 2 runs (6 atoms, 294 k-points): 13 s (bands at 65 k-points) and 14 s (bands at 147 k-points) on 4 vCPUs (AMD EPYC).", "r²SCAN single point with band energies (6 atoms, 294 k-points, bands at 320 k-points): 9 s on 16 vCPUs (AMD EPYC).", "BoltzTraP2, band interpolation and Boltzmann transport, 2 runs (6 atoms, 4 bands): 3 s (65 irreducible k-points) and 3 s (147 irreducible k-points) on 4 vCPUs (Intel Xeon).", "Together these used 4.6 vCPU-minutes."]}}